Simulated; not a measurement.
{"formula": "IrSn", "space_group": "P6_3/mmc", "property": "electron–phonon coupling and superconductivity", "method": {"name": "Harmonic phonons and their coupling to the electrons by linear response in r²SCAN, without spin–orbit coupling, and then the isotropic Eliashberg equations, with an assumed μ* of 0.13, the conventional value (arXiv:cond-mat/9604124), which we take at the phonons' root mean square energy", "program": "dft", "known_error": "In our tests on 39 superconductors it gave 0.3 to 5.5 times the measured transition temperature, and typically 1.3 times, on 20 its λ was typically 1.5 times the value inferred from experiment, and a few metals that hardly superconduct, or don't, got transitions of up to 12 K."}, "notes": ["The mesh of phonons stands for a supercell 11 Å wide. The electrons' smearing of 0.4 eV, with which the phonons were calculated, can hide a weak charge-density wave. For the sums over the Fermi surface, the phonons and their coupling were interpolated onto a much denser mesh.", "With an eighth of the points on the mesh for the Fermi surface, λ comes out within 1%. The full mesh's density of states is within 3% of the converged one. The phonons' own mesh wasn't refined. At q = (0.5, 0, 0) and q = (0.5, 0, 0.5) in the reciprocal axes of the cell that is given, where a distortion would double the primitive cell, the phonons are merely interpolated, so an instability there could be missed.", "Spin–orbit coupling is left out, which may matter with Ir.", "A transition temperature of zero means that none was found down to 0.1 K."], "structure": {"cell": {"a": 3.989, "c": 5.634}, "sites": [["Ir", "2a", 0, 0, 0], ["Sn", "2c", "1/3", "2/3", 0.25]], "relaxed_in": "r²SCAN", "starting_structure": "a measured one from the Crystallography Open Database"}, "values": {"electron_phonon_coupling_lambda": 0.35, "lambda_by_the_element_that_moves": {"Ir": 0.2, "Sn": 0.15}, "three_lowest_branches_share_of_lambda_percent": 59, "most_strongly_coupled_share_of_the_zone_that_gives_half_of_lambda_percent": 41, "superconducting_temperature_K": 0.0, "superconducting_temperature_at_other_mu_star_K": {"0.10": 0.19, "0.16": 0}, "superconducting_temperature_anisotropic_K": 0.0, "sommerfeld_coefficient_with_phonon_enhancement_mJ_per_K2_per_mol_of_formula_units": 2.3, "states_of_both_spins_at_fermi_level_per_eV_per_atom": 0.37, "plasma_energy_eV": 6.5, "root_mean_square_fermi_speed_1e6_m_per_s": 0.92, "coupling_weighted_logarithmic_mean_phonon_energy_meV": 9.7, "coupling_weighted_root_mean_square_phonon_energy_meV": 12, "lambda_times_mean_square_phonon_energy_meV2": 55, "phonon_energy_below_which_half_of_lambda_lies_meV": 9.5, "highest_phonon_energy_meV": 25}, "ground_state": {"method": "r²SCAN", "program": "dft", "energy_above_hull_meV_per_atom": 0, "magnetic_order": "none"}, "run_times": {"this_property": ["r²SCAN single point (4 atoms, 144 k-points): 8 s on 4 vCPUs (AMD EPYC 7R13).", "r²SCAN relaxation, 2 runs (4 atoms, 3 steps): 10 s (700 k-points) and 19 s (3,468 k-points) on 4 vCPUs (Intel Xeon).", "r²SCAN DFPT electron–phonon coupling with its ground state, Boltzmann resistivity and Eliashberg equations (4 atoms, 486 k-points, 18-point q-mesh, 9,216-point fine k- and q-mesh): 8.3 min on 16 vCPUs (AMD EPYC).", "Together these used 2.3 vCPU-hours."]}}